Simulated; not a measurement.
{"formula": "BaPdTe", "space_group": "I4_1md", "property": "point defect", "of": {"defect": "I on Te's site"}, "method": {"name": "r²SCAN+rVV10 supercell at one k-point, searched from several starting structures in PBEsol, corrected for its size, and set against HSE06's band edges", "program": "VASP 6.6.1, with our DFT code for the band edges and the permittivity, and pydefect 0.10.1 for the correction"}, "notes": ["Charges from +1 to −1 were calculated, in a supercell of 54 atoms whose images lie 12.8 Å apart. There, at one mean-value k-point, away from Γ, VASP relaxed ten defect structures with PBEsol, and then, with r²SCAN+rVV10, the best at each charge that the defect held. A relaxation stops, often at its first step in the second functional, once it is predicted to gain under 4 meV more in the first or 8 meV in the second, and that gain is counted. One that runs out of steps may have up to 50 meV left. The size correction (after Kumagai and Oba) uses a static permittivity of 16.5 to 17.1 by axis.", "Only the nearest neighbours are listed, so longer bonds may be left out.", "The remaining notes are on the crystal's structure and ground state.", "Without spin–orbit coupling, a narrow gap in r²SCAN+rVV10 of a compound of Sb, Te, Hg or Tl can be too wide as well as too narrow."], "caution": "Some of these results are doubtful; see the notes after them.", "structure": {"cell": {"a": 4.625, "c": 16.292}, "sites": [["Ba", "4a", 0, 0, 0], ["Pd", "4a", 0, 0, 0.4178], ["Te", "4a", 0, 0, 0.584]], "relaxed_in": "r²SCAN+rVV10", "starting_structure": "a calculated one from the Alexandria database"}, "values": {"host_band_gap_eV": 1.07, "stable_charges": [1, 0], "transition_levels": [{"charges": "+1/0", "above_valence_band_eV": 1.07, "below_conduction_band_eV": 0.01, "kind": "shallow donor"}], "formation_energy_with_fermi_level_at_valence_band_top_eV": {"+1": 0.53, "0": 1.59}, "formation_energy_with_fermi_level_in_mid_gap_eV": 1.07, "growth_for_these_energies": {"favours_the_defect": "most", "chemical_potentials_from_elements_at_0_K_eV": {"I": -2.1, "Te": -2.14}, "in_equilibrium_with": ["the phases into which the crystal would decompose, in its place", "elemental Pd", "solid BaTe from the Materials Project", "solid BaI₂ from the Materials Project", "solid BaPd₅ from the Materials Project"]}}, "ground_state": {"method": "r²SCAN+rVV10", "program": "our DFT code", "energy_above_hull_meV_per_atom": 60, "magnetic_order": "none"}, "notes_on_the_results": {"notes": ["Aligned by the mean electrostatic potential, HSE06's valence-band top lies 0.31 eV below r²SCAN+rVV10's, and its conduction-band bottom 0.18 eV above r²SCAN+rVV10's, whose gap is 0.59 eV with the supercell's settings. These values leave out spin–orbit coupling, which hardly changes the ground state's gap. Unless it is said below, a deep level stays put while those edges move, so its depth changes by that edge's shift.", "The level (+1/0) is shallow: no deeper state of its electron was found by a search that began in PBEsol, and a hydrogen-like model with a calculated band mass of 0.18 free-electron masses binds it by under 0.01 eV.", "At a charge of +1, it has 3 Pd at 2.75 Å, where Te had 3 Pd at 2.69 Å.", "These energies put the crystal 60 meV per atom above its competing phases of other formulas, so it is taken as level with them, which narrows the chemical potentials' range or fixes them.", "This method can miss carriers that trap themselves on low-spin Co in its oxides, so it may miss one on Pd here, and a shallow level may in truth be deep. At a charge of −1 the extra electrons spread widely from each of the search's usual starting structures that settled in PBEsol, whose conduction band lies too low. So four distorted starting structures were relaxed again at a k-point where that band lies 0.17 eV higher. None gave a settled structure with those electrons localised in the gap. A DX centre isn't ruled out.", "I₂ is taken as no richer than at 1000 K and 1 bar, and all else is at 0 K. No growth is in equilibrium with so unstable a crystal. Its own atoms' chemical potentials are on average 0.06 eV higher than those that are used, and one element's may be many times that, which would shift the formation energies, but not the levels.", "The remaining notes are on the crystal's structure and ground state.", "Another structure of this formula, one from Alexandria in space group P6_3/mmc, lies 11 meV per atom below the crystal."], "on_the_method": {"known_error": "Twenty donors' levels were 0.15 eV from measured ones on average, but the seven deeper than 0.1 eV were 0.4 off and the worst 1.4; formation energies were 0.5 eV off for Schottky and Frenkel pairs, nearly all in halides, and a like calculation of neutral oxygen vacancies was 0.8 eV off."}}, "run_times": {"this_property": ["Our DFT code, r²SCAN single point, 2 runs (6 atoms): 8 s (75 k-points) and 12 s (243 k-points) on 4 vCPUs (AMD EPYC).", "Our DFT code, r²SCAN single point with band energies, 3 runs (6 atoms, 147 k-points): from 10 s (bands at 9 k-points) to 23 s (bands at 87 k-points) on 4 vCPUs, summing to 43 s.", "Our DFT code, HSE06 single point with band energies (6 atoms, 147 k-points, bands at 5 k-points): 2.5 min on 16 vCPUs (AMD EPYC).", "Our DFT code, HSE06 single point (6 atoms, 147 k-points): 64 s on 16 vCPUs (Intel Xeon).", "Our DFT code, r²SCAN DFPT Γ-point phonons, permittivity and Born charges with their ground state (6 atoms, 243 k-points, further k-points of its own for the field's response): 82 s on 16 vCPUs (AMD EPYC).", "pydefect, finite-size charge corrections, 9 runs: 2 s each on 4 vCPUs (AMD EPYC), summing to 18 s.", "Its runs, timed or not, include those on the perfect crystal, and any on an element, but not those behind its hull of competing phases."]}}